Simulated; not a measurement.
{"formula": "Pb2Se5", "space_group": "P1", "property": "Raman spectrum", "method": {"name": "harmonic modes at Γ, from force constants by displacements in r²SCAN+rVV10, and Born charges and Raman tensors by perturbation theory in r²SCAN, with Placzek's formula for a powder's areas at 532 nm and 300 K, off resonance", "program": "The DFT code, with our own scripts for the modes, their symmetries and their areas", "known_error": "In our tests on 40 insulators, half of 110 measured Raman lines were met within 1.4%, and nine in ten within 7%."}, "notes": ["Strongest means of largest area. Widths aren't calculated, and a narrow line may stand taller.", "Only a few kinds of bond are examined in naming a mode's motion, so it may also stretch others.", "Polar modes are given at their transverse frequencies, with only the Raman area that is scattered within about 15 cm⁻¹ of those. Their longitudinal and oblique waves scatter at other frequencies, and are left out of the lines, the total and the shares.", "The vibrations are calculated without spin–orbit coupling, which can shift them with such heavy atoms.", "Stability away from Γ wasn't calculated.", "The remaining notes are on the crystal's structure and ground state.", "The ground state's two gaps alone don't show whether spin–orbit coupling has inverted the bands.", "Without spin–orbit coupling, the gap in r²SCAN+rVV10 of a compound of Pb, Bi or Po can be far wider than the real one, as it is in PbTe and Bi₂Te₃."], "caution": "Some of these results are doubtful; see the notes after them.", "values": {"lines_allowed_by_symmetry": 18, "strongest_line_cm-1": null, "strongest_line_percent_of_area": null, "strongest_line_efficiency_1e-9_per_cm_per_sr": null, "total_efficiency_1e-9_per_cm_per_sr": null, "lines": [{"frequency_cm-1": 32, "symmetry": "A", "area_percent_of_strongest": null, "kinetic_energy_and_motion": "Pb 82%, Se 18%"}, {"frequency_cm-1": 40, "symmetry": "A", "area_percent_of_strongest": null, "kinetic_energy_and_motion": "Pb 84%, Se 16%"}, {"frequency_cm-1": 46, "symmetry": "A", "area_percent_of_strongest": null, "kinetic_energy_and_motion": "Se 54%, Pb 46%; stretches Pb–Se"}, {"frequency_cm-1": 48, "symmetry": "A", "area_percent_of_strongest": null, "kinetic_energy_and_motion": "Se 72%, Pb 28%; stretches Pb–Se"}, {"frequency_cm-1": 54, "symmetry": "A", "area_percent_of_strongest": null, "kinetic_energy_and_motion": "Pb 58%, Se 42%"}, {"frequency_cm-1": 62, "symmetry": "A", "area_percent_of_strongest": null, "kinetic_energy_and_motion": "Se 80%, Pb 20%"}, {"frequency_cm-1": 65, "symmetry": "A", "area_percent_of_strongest": null, "kinetic_energy_and_motion": "Se 72%, Pb 28%"}, {"frequency_cm-1": 71, "symmetry": "A", "area_percent_of_strongest": null, "kinetic_energy_and_motion": "Se 69%, Pb 31%"}, {"frequency_cm-1": 80, "symmetry": "A", "area_percent_of_strongest": null, "kinetic_energy_and_motion": "Se 83%, Pb 17%; stretches Pb–Se"}, {"frequency_cm-1": 85, "symmetry": "A", "area_percent_of_strongest": null, "kinetic_energy_and_motion": "Se 71%, Pb 29%"}, {"frequency_cm-1": 94, "symmetry": "A", "area_percent_of_strongest": null, "kinetic_energy_and_motion": "Se 87%; stretches Pb–Se"}, {"frequency_cm-1": 110, "symmetry": "A", "area_percent_of_strongest": null, "kinetic_energy_and_motion": "Se 99%; turns Se₃ groups"}, {"frequency_cm-1": 116, "symmetry": "A", "area_percent_of_strongest": null, "kinetic_energy_and_motion": "Se 95%; stretches Pb–Se"}, {"frequency_cm-1": 128, "symmetry": "A", "area_percent_of_strongest": null, "kinetic_energy_and_motion": "Se 96%; turns Se₂ groups"}, {"frequency_cm-1": 143, "symmetry": "A", "area_percent_of_strongest": null, "kinetic_energy_and_motion": "Se 99%; bends Se₃ groups"}, {"frequency_cm-1": 204, "symmetry": "A", "area_percent_of_strongest": null, "kinetic_energy_and_motion": "Se 99%; stretches Se–Se"}, {"frequency_cm-1": 235, "symmetry": "A", "area_percent_of_strongest": null, "kinetic_energy_and_motion": "Se 100%; stretches Se–Se"}, {"frequency_cm-1": 250, "symmetry": "A", "area_percent_of_strongest": null, "kinetic_energy_and_motion": "Se 100%; stretches Se–Se"}], "optical_modes_by_where_symmetry_allows_them": {"Raman and infrared": "18A"}, "mean_electronic_permittivity": 14.32}, "structure": {"cell": {"a": 5.412, "b": 6.06, "c": 6.213, "alpha": 95.35, "beta": 94.67, "gamma": 106.42}, "sites": [["Pb", "1a", 0, 0, 0], ["Pb", "1a", 0.2205, 0.483, 0.4666], ["Se", "1a", -0.0156, -0.0627, 0.4948], ["Se", "1a", 0.1411, 0.5626, 0.99], ["Se", "1a", 0.5566, 0.5569, 0.8929], ["Se", "1a", 0.5732, 0.246, 0.2475], ["Se", "1a", 0.5778, 1.0054, 0.5402]], "relaxed_in": "r²SCAN+rVV10", "starting_structure": "a calculated one from the Alexandria database"}, "ground_state": {"method": "r²SCAN+rVV10", "program": "dft", "energy_above_hull_meV_per_atom": 88, "magnetic_order": "none"}, "notes_on_the_results": {"notes": ["In r²SCAN+rVV10 the crystal has almost no gap, so any laser would be in resonance.", "In r²SCAN+rVV10 the least direct gap is only 0.57 eV, under our limit of 0.7 eV, below which a response of third order depends strongly on the gap, and may not be converged. So the lines' areas are unsettled, and nothing that rests on them counts as a value.", "Its lines under 50 cm⁻¹ aren't counted among the strongest, in the shares or in the efficiencies. They lie close to the laser's own line, and their areas go nearly as the inverse square of an unsure frequency. As calculated, and in percent of the strongest line above 50 cm⁻¹, those areas are 4 at 32, 2 at 40, 9 at 46 and 5 at 48 cm⁻¹.", "By the unsettled areas, the line of largest area above 50 cm⁻¹, at 235 cm⁻¹ and of symmetry A, has an efficiency of 194625 × 10⁻⁹ per cm and steradian, and 50% of the area of all the transverse lines above 50 cm⁻¹. Together, they have 387930 × 10⁻⁹ per cm and steradian.", "In the vibration at 235 cm⁻¹, with the largest move of an atom taken as 0.1 Å, the first-order changes of length include −0.02 to +0.19 Å for Se–Se (2.38 to 2.44 Å long, and changing most at 2.38) and −0.07 to +0.04 Å for Pb–Se (2.96 to 3.52 Å long, and changing most at 3.34).", "For the three strongest lines above 50 cm⁻¹ by the unsettled areas, the sites with at least 15% of the kinetic energy are: Se5 (50%) and Se1 (48%) in the A line at 235 cm⁻¹; Se2 (50%) and Se3 (49%) in the A line at 250 cm⁻¹; Se5 (58%) and Se4 (35%) in the A line at 204 cm⁻¹. An element's sites are numbered in the structure's order.", "With a least direct gap of only 0.57 eV in r²SCAN+rVV10, the Raman strengths are rough, and in our test a gap of 1.2 eV gave ZnO the wrong strongest line. They grow fast as a gap narrows, so any error in the gap shows in them, and a laser of 2.33 eV that is near the real gap, or above it, gives other strengths, by resonance.", "The remaining notes are on the crystal's structure and ground state.", "The crystal's relaxation moved far from the starting structure."]}, "run_times": {"this_property": ["r²SCAN+rVV10 finite-difference Γ-point phonons with their ground state, 2 runs (7 atoms): 4.2 min (210 k-points) and 17 min (840 k-points) on 16 vCPUs (AMD EPYC).", "r²SCAN DFPT permittivity and Born charges with their ground state (7 atoms, 210 k-points, 441-point k-mesh for the density and further k-points of its own for the field's response): 3.1 min on 16 vCPUs (AMD EPYC).", "r²SCAN DFPT Raman tensors and χ⁽²⁾ with their ground state (7 atoms, 80 k-points, 392-point k-mesh for the density and further k-points of its own for the field's response): 35 min on 16 vCPUs (AMD EPYC).", "Together these used 16 vCPU-hours."]}}